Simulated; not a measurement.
{"formula": "PbSiF6", "space_group": "R-3m", "property": "spin–orbit splittings at the band edges", "method": {"name": "r²SCAN with spin–orbit coupling", "program": "dft", "known_error": "In our tests on 11 semiconductors with no atom heavier than tellurium, r²SCAN's split-off energies were typically 5% under the measured ones (in Carrier and Wei, arXiv:cond-mat/0403409), while its gaps are usually too narrow, and its spin splittings have had only one test against measurement (Sakano et al., arXiv:1205.3005)."}, "notes": ["The bands, and so the gap, were made self-consistent with spin–orbit coupling, with no atom moved.", "The crystal has an inversion, which with time reversal keeps every level twofold, so no band's spins are split.", "Coordinates of k are in the reciprocal axes of the conventional cell.", "The remaining notes are on the crystal's structure and ground state.", "Without spin–orbit coupling, the gap in r²SCAN of a halide of Tl or Pb is typically about 10% too narrow.", "With spin–orbit coupling a gap in r²SCAN is usually too narrow, so it needn't be nearer the real one than the gap without."], "values": {"r²SCAN_gap_without_the_coupling_eV": 6.69, "r²SCAN_gap_with_the_coupling_eV": 5.86, "valence_top_at": "near k = (0.2, 0.57, 0.5)", "conduction_bottom_at": "zone-boundary point k = (0.5, 0, 0.5)", "valence_spin_splitting_meV": 0, "valence_spin_splitting_coefficient_α_eV_Å": 0, "conduction_spin_splitting_meV": 0, "conduction_spin_splitting_coefficient_α_eV_Å": 0}, "structure": {"cell": {"a": 7.047, "c": 6.727}, "sites": [["Pb", "3a", 0, 0, 0], ["Si", "3b", 0, 0, 0.5], ["F", "18h", 0.1119, 0.8881, 0.649]], "relaxed_in": "r²SCAN", "starting_structure": "a calculated one, made by putting other elements into a structure from the Materials Project or the Crystallography Open Database and relaxing it with the learned potential PET-OMat"}, "ground_state": {"method": "r²SCAN", "program": "dft", "energy_above_hull_meV_per_atom": 0, "magnetic_order": "none"}, "notes_on_the_results": {"notes": ["Without the coupling, the conduction edge at the zone-boundary point k = (0.5, 0, 0.5) has three levels within 1.76 eV. With it, the second pair of levels there lies 2.10 eV higher than the first, and the third 3.13 eV higher. The closest fit to one threefold level has a split-off energy of 2.18 eV. That doesn't count as a value, since levels so far apart may be unrelated, and fit by chance.", "Without the coupling, the valence edge isn't a threefold level that lies clear of the other bands, so it gets no split-off energy."]}, "run_times": {"this_property": ["r²SCAN+SOC single point with band energies (8 atoms, 100 k-points, with a search for the band edges over many further k-points): 6 s on 16 vCPUs (AMD EPYC)."]}}